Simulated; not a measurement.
{"material": "amorphous SiO₂/largely crystalline HfO₂ with an oxide layer of 50% Gd and 50% Y", "family": "dipole layers between amorphous silica and largely crystalline hafnia", "design": {"dopant": "Y", "codopant": "Gd", "share": 50}, "added_cations_1e14_per_cm2": {"Gd": 3.63, "Y": 3.63}, "method": "Learned potentials made this structure. NEP89 quenched the two films, and PET-MAD relaxed them, and then, with every mass set to 25 u, melted the middle of the stack at 5000 K, held it at 3200 K for 4.5 ps, cooled it to 1400 K in 9 ps and then to 100 K, and relaxed it. r²SCAN in VASP at 420 eV (PAW, Γ point, dipole correction) then relaxed it for up to 12 steps, towards 0.12 eV/Å. Atoms tagged 0 stayed where the potentials put them, and those tagged 2 moved as one body. A threshold shift is the vacuum step of a blank, which is the same stack with a layer of HfO₂, less this stack's. The learned potential is poor for open 4f shells, so it melted Y in place of Gd, and only the DFT relaxation tells the two apart. There Gd is trivalent, with its 4f electrons held in the core, so their levels are left out of the gap. Our DFT code has no PAW file of Eu, Gd or Yb with 4f in the core, so VASP calculated these cells. The undoped ones are our DFT code's.", "check_against_measurements": "This method missed its check: for six elements, differences between mean shifts were 0.32 V off, where 0.25 was allowed and predicting no change gives 0.44. That supports a large change's direction, and not its size. The other quantities are unchecked. Measured with Gd alone, in other stacks: about −0.35 V from a cap of unknown dose, though +0.11 V without the gate's silicon overlayer (Caraveo-Frescas et al., Applied Physics Letters, 2012). Measured with Y alone, in other stacks: −0.14 V for 0.1 nm of its oxide, and −0.22 V for 0.7 nm (Zheng et al., IEEE Transactions on Electron Devices, 2022).", "limits": "There is no silicon channel, gate metal or fixed charge, and the layer was put at the interface by hand. The potentials have no explicit long-range electrostatics. PET-MAD's energies favour large dipoles more than r²SCAN's do, so it probably exaggerates differences between layers. The slab's free faces can set its gap. The melt's height is fixed by an assumed volume for each oxide, which the added thickness mostly repeats.", "note": "This is one small glass. Its step scatters from glass to glass by 0.6 to 1.2 V, depending on the layer, so only the mean of many is a prediction. A state's shares are of its weight inside VASP's PAW spheres, and another division would give other shares.", "zero_of_the_shifts": "The blank only adds HfO₂ to HfO₂, which should shift nothing, yet its vacuum step lies 0.26 ± 0.05 V from that of the stack with no layer, for an unknown cause. So the zero of these shifts is unsure by about that much, and those from the blank were mostly more negative than the measured ones.", "threshold_shift_of_all_cells_V": {"mean": -0.5, "standard_error": 0.072, "cells": 128, "mean_from_the_stack_with_no_layer": -0.236}, "r2SCAN": {"vacuum_step_hafnia_less_silica_eV": -0.239, "slab_gap_eV": 4.006, "highest_filled_state_shares": {"O": 0.91, "Si": 0.0, "Hf": 0.04, "Gd": 0.03, "Y": 0.01}, "lowest_empty_state_shares": {"O": 0.55, "Si": 0.36, "Hf": 0.01, "Gd": 0.06, "Y": 0.02}, "threshold_shift_V": -1.254, "largest_force_left_eV_per_angstrom": 0.369, "dopants": {"Gd": {"effective_coordination_number": 5.48, "oxygen_bond_angstrom": 2.299, "share_of_its_oxygens_on_Si": 0.3, "share_of_its_oxygens_on_Hf": 0.65}, "Y": {"effective_coordination_number": 5.03, "oxygen_bond_angstrom": 2.278, "share_of_its_oxygens_on_Si": 0.47, "share_of_its_oxygens_on_Hf": 0.47}}, "Si_O_Si_bridges": 42, "oxygens_on_one_Si": 11, "O_O_bonds": 0}, "HSE06_on_that_structure": {"slab_gap_eV": 4.955}, "structure_from_the_learned_potentials": {"cell_angstrom": [10.5, 10.5, 29.0], "elements": "O Si Si O O Si Si O O Si O O Si O O O O O Si O O O O O O O O O Si O O Si O O O Si Si O O O Si O O O Si O O Si O O Si Si Si O Si O O O O Si O O Si Si Si O Si Si O O O O Hf Hf O Hf Hf O O O Hf Hf O O O O O O O O O O Hf O O O Hf Hf Hf O O O O O O Hf O Hf O O O O O O O O O Hf Hf Hf O O O Hf O O O Hf O O Hf Hf Hf O O Hf O O Hf O O Hf O Hf O O Gd O Y O O O Gd Y Gd O O Y O O Y Gd O O", "tags": "10001011111010010011000010101010111011110000100001011100011010100010011012111211221212221212222112122111222112121122222121111112121121222211112211111111111111111111", "positions_angstrom": [[10.401, 0.299, 9.709], [2.773, 7.508, 6.024], [5.548, 6.995, 6.828], [3.584, 1.217, 7.769], [2.383, 1.43, 10.037], [3.217, 6.475, 8.535], [10.395, 4.418, 10.385], [2.544, 5.437, 13.685], [3.674, 9.759, 9.515], [2.659, 8.687, 10.283], [8.107, 2.537, 9.205], [2.497, 7.604, 7.624], [2.26, 10.435, 12.879], [8.548, 8.969, 5.866], [0.393, 4.509, 6.603], [3.997, 7.631, 14.36], [6.854, 7.806, 7.34], [10.115, 5.268, 8.966], [3.683, 0.878, 9.306], [5.543, 6.065, 12.089], [9.142, 8.653, 8.437], [6.147, 5.694, 6.067], [2.276, 0.732, 5.637], [8.913, 0.657, 7.403], [0.967, 5.199, 11.301], [10.33, 0.14, 5.259], [1.083, 0.813, 12.088], [8.212, 4.478, 7.31], [0.858, 1.331, 10.537], [4.796, 1.503, 5.487], [0.305, 2.834, 10.262], [2.027, 4.667, 6.557], [3.144, 7.144, 10.038], [8.94, 9.758, 11.96], [4.927, 1.883, 9.725], [0.05, 9.358, 8.857], [5.225, 3.456, 9.437], [2.751, 9.214, 11.823], [6.388, 10.092, 12.161], [0.369, 4.031, 13.504], [6.69, 4.342, 6.767], [7.545, 0.778, 5.143], [4.416, 7.71, 5.872], [2.776, 3.269, 6.147], [7.696, 0.05, 11.342], [5.593, 3.934, 7.91], [2.401, 5.958, 5.589], [9.656, 5.201, 7.418], [9.346, 6.672, 6.807], [7.847, 1.744, 11.736], [8.824, 0.057, 5.871], [3.491, 6.165, 14.872], [1.025, 5.408, 12.97], [1.083, 8.584, 9.833], [1.202, 10.078, 5.964], [2.55, 5.073, 8.045], [4.798, 6.534, 8.189], [0.244, 6.748, 13.289], [4.227, 4.442, 10.272], [6.364, 1.635, 5.9], [6.431, 3.799, 10.614], [6.475, 1.238, 7.482], [7.916, 3.035, 10.743], [3.366, 1.736, 6.254], [7.773, 1.135, 8.466], [0.888, 9.844, 7.555], [5.111, 4.603, 11.705], [8.456, 7.984, 7.132], [6.737, 3.186, 5.655], [8.912, 4.242, 11.096], [7.509, 0.097, 9.698], [1.851, 8.677, 5.371], [4.252, 3.688, 19.688], [4.391, 2.255, 23.431], [2.679, 6.477, 16.278], [6.3, 6.053, 18.607], [1.041, 9.04, 19.438], [2.64, 1.106, 23.855], [2.734, 2.598, 18.844], [0.604, 7.249, 18.604], [2.638, 10.172, 22.328], [6.143, 10.171, 22.326], [0.156, 1.94, 18.764], [4.391, 3.508, 21.849], [5.831, 9.6, 14.89], [6.143, 8.798, 23.796], [9.641, 8.797, 23.807], [7.902, 8.76, 21.845], [9.19, 8.986, 15.353], [2.638, 6.359, 23.857], [6.207, 10.086, 20.21], [4.391, 0.783, 22.04], [9.638, 4.917, 22.332], [7.89, 6.036, 22.036], [6.142, 1.106, 23.854], [2.655, 10.111, 20.201], [7.748, 8.725, 19.754], [4.39, 7.505, 23.428], [2.413, 6.13, 18.217], [0.882, 8.759, 21.845], [7.893, 3.51, 21.848], [9.331, 5.096, 16.003], [8.182, 3.184, 14.512], [3.476, 0.74, 13.566], [0.89, 0.787, 22.039], [2.637, 4.919, 22.335], [4.389, 6.033, 22.042], [0.911, 3.46, 19.718], [4.788, 9.706, 17.67], [6.142, 3.547, 23.802], [8.019, 1.562, 18.637], [7.893, 0.786, 22.036], [3.337, 1.072, 16.405], [9.644, 9.681, 20.07], [0.889, 3.508, 21.852], [2.636, 8.799, 23.796], [6.14, 6.358, 23.855], [7.893, 2.253, 23.43], [6.14, 4.92, 22.331], [10.079, 3.465, 15.2], [4.392, 8.758, 21.845], [4.371, 5.221, 18.343], [8.134, 6.818, 19.366], [7.379, 8.683, 15.921], [0.848, 10.174, 17.786], [10.222, 1.63, 16.191], [9.54, 4.319, 20.054], [7.892, 7.505, 23.427], [0.968, 4.673, 18.129], [9.636, 3.545, 23.806], [9.294, 0.469, 17.567], [1.663, 1.728, 17.21], [0.887, 7.506, 23.429], [2.545, 4.832, 20.229], [9.637, 6.354, 23.857], [9.641, 10.167, 22.33], [9.64, 1.102, 23.857], [0.888, 6.034, 22.041], [4.419, 9.177, 19.568], [7.563, 4.439, 18.069], [5.691, 2.429, 19.173], [7.644, 3.238, 19.641], [2.64, 3.548, 23.807], [0.89, 2.252, 23.434], [8.108, 9.225, 17.862], [6.145, 4.697, 20.253], [5.731, 8.092, 13.043], [4.697, 5.098, 15.142], [3.669, 9.624, 15.503], [1.579, 9.639, 14.117], [2.962, 7.83, 19.111], [7.251, 7.255, 14.301], [9.539, 5.75, 18.092], [7.104, 5.227, 15.217], [3.7, 2.906, 14.659], [1.721, 3.164, 15.807], [7.654, 0.513, 16.169], [6.968, 1.36, 14.232], [5.799, 7.682, 19.587], [5.595, 2.284, 15.528], [10.137, 8.738, 13.513], [5.88, 1.134, 17.406], [4.859, 3.479, 12.786], [6.869, 6.82, 16.831]]}, "structure_after_r2SCAN": {"cell_angstrom": [10.5, 10.5, 29.0], "elements": "O Si Si O O Si Si O O Si O O Si O O O O O Si O O O O O O O O O Si O O Si O O O Si Si O O O Si O O O Si O O Si O O Si Si Si O Si O O O O Si O O Si Si Si O Si Si O O O O Hf Hf O Hf Hf O O O Hf Hf O O O O O O O O O O Hf O O O Hf Hf Hf O O O O O O Hf O Hf O O O O O O O O O Hf Hf Hf O O O Hf O O O Hf O O Hf Hf Hf O O Hf O O Hf O O Hf O Hf O O Gd O Y O O O Gd Y Gd O O Y O O Y Gd O O", "tags": "10001011111010010011000010101010111011110000100001011100011010100010011012111211221212221212222112122111222112121122222121111112121121222211112211111111111111111111", "positions_angstrom": [[10.319, 0.298, 9.626], [2.773, 7.508, 6.024], [5.548, 6.995, 6.828], [3.584, 1.217, 7.769], [2.28, 1.415, 9.984], [3.217, 6.475, 8.535], [10.298, 4.426, 10.35], [2.064, 5.282, 13.64], [3.628, 9.758, 9.509], [2.592, 8.687, 10.257], [8.038, 2.556, 9.176], [2.497, 7.604, 7.624], [1.799, 10.404, 12.752], [8.548, 8.969, 5.866], [0.393, 4.509, 6.603], [3.482, 7.564, 14.017], [6.854, 7.806, 7.34], [10.115, 5.268, 8.966], [3.621, 0.883, 9.312], [5.472, 5.802, 12.393], [9.142, 8.653, 8.437], [6.147, 5.694, 6.067], [2.276, 0.732, 5.637], [8.913, 0.657, 7.403], [0.828, 5.234, 11.267], [10.33, 0.14, 5.259], [0.767, 0.894, 11.958], [8.212, 4.478, 7.31], [0.731, 1.378, 10.423], [4.796, 1.503, 5.487], [0.208, 2.869, 10.118], [2.027, 4.667, 6.557], [3.16, 7.164, 10.04], [8.668, 9.67, 11.948], [4.849, 1.897, 9.736], [0.05, 9.358, 8.857], [5.176, 3.459, 9.426], [2.574, 9.254, 11.77], [6.098, 10.288, 12.007], [-0.199, 4.009, 13.243], [6.69, 4.342, 6.767], [7.545, 0.778, 5.143], [4.416, 7.71, 5.872], [2.776, 3.269, 6.147], [7.531, 0.078, 11.317], [5.593, 3.934, 7.91], [2.401, 5.958, 5.589], [9.656, 5.201, 7.418], [9.346, 6.672, 6.807], [7.811, 1.732, 11.675], [8.824, 0.057, 5.871], [2.966, 6.195, 14.713], [0.592, 5.379, 12.905], [1.046, 8.53, 9.788], [1.202, 10.078, 5.964], [2.55, 5.073, 8.045], [4.798, 6.534, 8.189], [-0.172, 6.722, 13.234], [4.178, 4.455, 10.267], [6.364, 1.635, 5.9], [6.34, 3.751, 10.65], [6.475, 1.238, 7.482], [7.85, 3.032, 10.725], [3.366, 1.736, 6.254], [7.773, 1.135, 8.466], [0.888, 9.844, 7.555], [4.989, 4.433, 11.754], [8.456, 7.984, 7.132], [6.737, 3.186, 5.655], [8.798, 4.283, 10.998], [7.45, 0.09, 9.661], [1.851, 8.677, 5.371], [3.311, 3.826, 19.228], [3.358, 2.44, 22.935], [2.052, 6.731, 15.979], [5.323, 6.181, 18.049], [0.049, 9.131, 19.042], [1.607, 1.292, 23.359], [1.778, 2.737, 18.472], [-0.327, 7.426, 18.049], [1.604, 10.358, 21.832], [5.11, 10.356, 21.83], [-0.767, 2.056, 18.37], [3.357, 3.693, 21.353], [5.064, 9.605, 14.57], [5.11, 8.983, 23.3], [8.608, 8.982, 23.311], [6.868, 8.945, 21.348], [8.636, 9.081, 15.621], [1.605, 6.544, 23.36], [5.135, 10.234, 19.74], [3.358, 0.968, 21.544], [8.605, 5.102, 21.836], [6.857, 6.221, 21.54], [5.108, 1.291, 23.358], [1.644, 10.259, 19.738], [6.677, 8.833, 19.315], [3.357, 7.691, 22.932], [1.461, 6.259, 17.865], [-0.151, 8.945, 21.348], [6.86, 3.695, 21.351], [8.543, 5.251, 15.49], [7.414, 3.343, 14.083], [2.967, 0.746, 13.45], [-0.144, 0.972, 21.543], [1.604, 5.104, 21.838], [3.356, 6.218, 21.545], [-0.076, 3.624, 19.246], [3.757, 9.668, 17.313], [5.109, 3.733, 23.306], [7.161, 1.775, 18.132], [6.859, 0.972, 21.54], [2.404, 1.064, 16.054], [8.616, 9.792, 19.522], [-0.144, 3.694, 21.356], [1.603, 8.984, 23.3], [5.107, 6.543, 23.359], [6.859, 2.438, 22.934], [5.107, 5.105, 21.835], [9.296, 3.546, 14.858], [3.358, 8.943, 21.348], [3.399, 5.355, 17.915], [7.139, 6.996, 18.848], [6.679, 8.876, 15.597], [-0.038, 10.293, 17.43], [9.384, 1.74, 15.826], [8.551, 4.495, 19.567], [6.859, 7.691, 22.931], [0.017, 4.838, 17.669], [8.603, 3.731, 23.31], [8.458, 0.536, 17.143], [0.795, 1.762, 16.898], [-0.146, 7.692, 22.932], [1.561, 4.998, 19.748], [8.604, 6.539, 23.36], [8.607, 10.353, 21.834], [8.607, 1.288, 23.361], [-0.145, 6.219, 21.544], [3.378, 9.219, 19.196], [6.594, 4.609, 17.562], [4.77, 2.575, 18.768], [6.679, 3.425, 19.137], [1.607, 3.733, 23.311], [-0.144, 2.438, 22.938], [6.759, 9.639, 17.523], [5.173, 4.892, 19.755], [5.191, 8.274, 12.769], [4.151, 5.148, 15.065], [2.925, 9.54, 15.296], [0.996, 9.561, 13.871], [1.915, 7.867, 18.927], [6.951, 7.67, 13.902], [8.584, 5.947, 17.58], [6.406, 5.392, 14.661], [2.936, 2.861, 14.552], [0.903, 3.248, 15.572], [6.968, 0.572, 15.601], [6.059, 1.558, 13.87], [4.802, 7.766, 19.12], [4.792, 2.243, 15.425], [9.452, 8.581, 13.68], [5.178, 1.011, 17.202], [4.612, 3.235, 12.716], [6.083, 7.021, 16.345]]}, "run_times": ["melt and quench of 2 cells with the learned potential PET-MAD, 64 runs (164 atoms): 1,919 to 4,267 s each on 4 vCPUs (AMD EPYC, Intel Xeon).", "r²SCAN relaxation in VASP, 128 runs (164 atoms): 941 to 3,904 s each on 16 vCPUs (AMD EPYC, Intel Xeon).", "HSE06 single point in VASP, 4 runs (164 atoms): 1,253 to 2,311 s each on 16 vCPUs (AMD EPYC, Intel Xeon)."]}